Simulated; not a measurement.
{"formula": "La6Sn3N2", "space_group": "I4/mmm", "property": "Bader charges", "method": {"name": "r²SCAN, with Bader's analysis of the density", "program": "our DFT code", "known_error": "In our tests on over 100 crystals, our DFT code's and VASP's mean charges of an element differed by 0.01 e in the median, and by about 0.3 e at most, in perchlorates, where our DFT code's match a calculation with all the electrons."}, "notes": ["Sites are numbered by element in the order of the structure's list, and are given only where an element's atoms differ by 0.05 e or more.", "A Bader charge is not an oxidation state: in a salt it's usually smaller, and in an alloy it also counts how the atoms share the space.", "Our own script averages the atoms' charges, and gives any maximum of the density on a bond between two like atoms of a non-metal or metalloid to those atoms.", "Electrons between the atoms, as in an electride, count as an atom's unless the density has a maximum there.", "The values leave out spin–orbit coupling."], "caution": "The crystal's structure or ground state is in some doubt; see the notes after the results.", "values": {"mean_charges_e": {"La": 1.54, "Sn": -1.9, "N": -1.77}, "charges_of_unlike_sites_e": {"La1": 1.6, "La2": 1.51}, "mean_basin_volumes_Å3": {"La": 24.7, "Sn": 49.0, "N": 17.4}}, "structure": {"cell": {"a": 4.997, "c": 26.428}, "sites": [["La", "4e", 0, 0, 0.3054], ["La", "8g", 0, 0.5, 0.0851], ["Sn", "2a", 0, 0, 0], ["Sn", "4e", 0, 0, 0.1752], ["N", "4e", 0, 0, 0.3938]], "relaxed_in": "r²SCAN", "starting_structure": "a calculated one from the Alexandria database"}, "ground_state": {"method": "r²SCAN", "program": "our DFT code", "energy_above_hull_meV_per_atom": 0, "magnetic_order": "none"}, "notes_on_the_results": {"notes": ["The remaining notes are on the crystal's structure and ground state.", "The ground state's bands, in r²SCAN, touch or overlap only slightly, and that functional can close a real gap."]}, "run_times": {"this_property": ["Our DFT code, r²SCAN single point with Bader charges (11 atoms, 288 k-points): 33 s on 4 vCPUs (AMD EPYC)."]}}